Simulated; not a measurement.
{"formula": "Ra2MnNbO6", "space_group": "I4/mmm", "property": "altermagnetism and spin splitting", "method": {"name": "r²SCAN+U (U = 1.7 eV on Mn)", "program": "dft", "known_error": "Its classing of a given order agreed with a second analysis for all 137 antiferromagnets in our tests, so it is as sure as the calculated order and structure."}, "notes": ["These values belong to the calculated collinear order, which may well not be the real one, and another order would have others.", "The values leave out spin–orbit coupling.", "The remaining notes are on the crystal's structure and ground state.", "Nearly all the compounds of Ra from which the hull is built are copies of like elements' compounds, so a missing competing phase is likelier than usual.", "In our tests on oxides, the gap in r²SCAN with a U missed measured ones by 0.5 eV on average, and was about as often too wide as too narrow.", "r²SCAN+U can choose the wrong magnetic order, or give one to a crystal that really has none."], "caution": "The crystal's structure or ground state is in some doubt; see the notes after the results.", "values": {"is_altermagnet": false, "largest_spin_moment_within_a_sphere_μB": 3.35}, "structure": {"cell": {"a": 5.645, "c": 8.876}, "sites": [["Ra", "4d", 0, 0.5, 0.25], ["Mn", "2a", 0, 0, 0], ["Nb", "2b", 0, 0, 0.5], ["O", "4e", 0, 0, 0.2788], ["O", "8h", 0.245, 0.245, 0]], "relaxed_in": "r²SCAN+U (U = 1.7 eV on Mn)", "starting_structure": "a guess, made by putting other elements into another crystal's structure, with its cell estimated from like compounds, by learned potentials and a fit to DFT's volumes"}, "ground_state": {"method": "r²SCAN+U", "program": "dft", "energy_above_hull_meV_per_atom": 29, "magnetic_order": "antiferromagnetic"}, "notes_on_the_results": {"notes": ["In the calculated order, spins are opposed in all of the Mn–Mn pairs at 5.65 Å and in half at 5.97 Å. The real crystal's pattern can be another.", "It isn't an altermagnet, since a translation takes one spin's atoms to the other's, which makes the two spins' bands the same at every k-point. None of the orders that were searched is one.", "The remaining notes are on the crystal's structure and ground state.", "In rougher runs, whose k-points may differ, another magnetic order lies only 1.0 meV per Mn above the one that is given, and has a gap in r²SCAN+U that is about 0.7 eV wider."]}}